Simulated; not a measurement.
{"formula": "Pb3Bi2S6", "space_group": "Cmcm", "property": "relaxed structure and ground state", "method": {"name": "RPBE", "program": "dft", "in_general": "The crystal is relaxed with density functional theory in a plane-wave PAW code, using RPBE, a GGA functional, with spin. DFT starts from a learned potential's guess (PET-MAD or PET-OMat) where that lies near the starting structure, and from the starting structure too where the guess goes far. A few collinear magnetic orders are tried wherever a moment survives, and the relaxation keeps the starting symmetry unless such an order lowers it. All this is at 0 K, for perfectly ordered crystals, without zero-point energy, spin–orbit coupling, a Hubbard U or long-range dispersion forces.", "caveats": ["Spin–orbit coupling, which is left out, may narrow or close this gap. In our tests on 266 insulators with bismuth, pooled over methods from PBE and r²SCAN to hybrids and G₀W₀, it took 0.45 eV off the gap in the median, and up to 1.7.", "The real crystal has Pb and Bi mixed almost equally on two sites. This is an ordered model of it, with Bi on the one that it seems to prefer."]}, "values": {"volume_Å3_per_atom": 28.14, "density_g_per_cm3": 6.61, "formation_energy_eV_per_atom": -0.406, "band_gap_eV": 0.88, "least_direct_gap_eV": 0.88, "magnetic_order": "none"}, "structure": {"cell": {"a": 4.187, "b": 13.942, "c": 21.21}, "sites": [["Pb", "4c", 0, 0.1991, 0.25], ["Bi", "8f", 0, 0.0853, 0.6306], ["Pb", "8f", 0, 0.3597, 0.5498], ["S", "4a", 0, 0, 0], ["S", "4c", 0, 0.8352, 0.25], ["S", "8f", 0, 0.2705, 0.1062], ["S", "8f", 0, 0.4599, 0.6618]], "relaxed_in": "RPBE", "starting_structure": "a guess, made by exchanging Pb and Bi on two sites of an entry of the Crystallography Open Database", "before_relaxation": {"space_group": "Cmcm", "cell": {"a": 4.09, "b": 13.58, "c": 20.51}, "sites": [["Pb", "4c", 0, 0.1632, 0.25], ["Bi", "8f", 0, 0.082, 0.6428], ["Pb", "8f", 0, 0.3622, 0.5441], ["S", "4a", 0, 0, 0], ["S", "4c", 0, 0.81, 0.25], ["S", "8f", 0, 0.275, 0.087], ["S", "8f", 0, 0.457, 0.673]]}}, "notes_on_the_results": {"notes": ["Relaxed Pb₃Bi₂S₆: space group Cmcm, 22 atoms in the primitive cell, 28.14 Å³ per atom, 6.61 g/cm³", "Neighbours: Pb1 has 4 S (2 at 2.83 and 2 at 3.21 Å, the nearest two 96° apart) [PbS₄, all to one side, with angles of 78, 96 and 144°; 4 more S at 3.58 Å]. Bi has 6 S at 2.76 to 3.01 Å [BiS₆ octahedron, angles 84 to 96°]. Pb2 has 5 S (1 at 2.76, 2 at 3.02 and 2 at 3.05 Å) [PbS₅ square pyramid; 1 more S at 3.54 Å]. S1 has 2 Bi at 3.01 Å and 4 Pb at 3.05 Å. S2 has 2 Bi at 2.76 Å and 2 Pb at 2.83 Å. S3 has 2 Bi at 2.95 Å and 3 Pb (2 at 3.02 and 1 at 3.21 Å). S4 has 1 Pb at 2.76 Å and 2 Bi at 2.81 Å.", "DFT ends in this structure both from the starting structure and from a learned potential's guess.", "Formation energy: −0.406 eV per atom, from fcc Pb (space group Fm-3m), rhombohedral Bi (space group R-3m) and orthorhombic S₈ (space group Fddd).", "Magnetism: no moments survive from a start with parallel spins.", "Band gap (RPBE): 0.88 eV, direct, at the zone-boundary point k = (0, 1, 0). Spin–orbit coupling, which is left out, may narrow or close this gap. In our tests on 266 insulators with bismuth, pooled over methods from PBE and r²SCAN to hybrids and G₀W₀, it took 0.45 eV off the gap in the median, and up to 1.7. Here k is in the reciprocal axes of the conventional cell."]}, "run_times": {"this_calculation": ["The learned potential PET-MAD, first guess at the structure, which DFT may not use (22 atoms): 9 s on 4 vCPUs (Intel Xeon).", "RPBE single point, 2 runs (22 atoms, 24 k-points, spin-polarised): 21 to 22 s each on 4 vCPUs (AMD EPYC).", "RPBE relaxation, 4 runs (22 atoms): from 10 s (96 k-points, 2 steps) to 19 s (40 k-points, 11 steps) on 16 vCPUs, summing to 59 s.", "RPBE relaxation, 2 runs (22 atoms, 24 k-points): 14 s (4 steps) and 27 s (7 steps) on 4 vCPUs (AMD EPYC).", "RPBE single point with band energies, 2 runs (22 atoms, 48 k-points): 12 s (bands at 62 k-points) and 12 s (bands at 23 k-points) on 16 vCPUs.", "Together these used 28 vCPU-minutes."]}}